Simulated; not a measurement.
{"formula": "CsPbCl3", "space_group": "Pm-3m", "property": "relaxed structure and ground state", "method": {"name": "optB88-vdW", "program": "VASP 6.6.1", "in_general": "The crystal is relaxed with density functional theory in VASP, a plane-wave PAW code, using optB88-vdW, a nonlocal van der Waals functional, with spin. DFT starts from a learned potential's guess (PET-MAD or PET-OMat) where that lies near the starting structure, and from the starting structure too where the guess goes far. A few collinear magnetic orders are tried wherever a moment survives, and the relaxation keeps the starting symmetry unless such an order lowers it. All this is at 0 K, for perfectly ordered crystals, without zero-point energy, spin–orbit coupling or a Hubbard U. VASP gives the energies, forces and stresses, and our own optimiser moves the atoms and the cell, with the stress corrected for the finite cutoff.", "caveats": ["Spin–orbit coupling, which is left out, may narrow this gap. In our tests on 186 insulators with lead, pooled over methods from PBE and r²SCAN to hybrids and G₀W₀, it took 0.3 eV off the gap in the median, and up to 1.4."]}, "structure": {"cell": {"a": 5.662}, "sites": [["Cs", "1a", 0, 0, 0], ["Pb", "1b", 0.5, 0.5, 0.5], ["Cl", "3c", 0, 0.5, 0.5]], "relaxed_in": "optB88-vdW", "starting_structure": "a calculated one from the Materials Project", "before_relaxation": {"space_group": "Pm-3m", "cell": {"a": 5.68}, "sites": [["Cs", "1a", 0, 0, 0], ["Pb", "1b", 0.5, 0.5, 0.5], ["Cl", "3c", 0, 0.5, 0.5]]}}, "values": {"volume_Å3_per_atom": 36.3, "density_g_per_cm3": 4.09, "formation_energy_eV_per_atom": -1.745, "band_gap_eV": 2.11, "least_direct_gap_eV": 2.11, "magnetic_order": "none"}, "notes_on_the_results": {"notes": ["Relaxed CsPbCl₃: space group Pm-3m, 5 atoms in the primitive cell, 36.30 Å³ per atom, 4.09 g/cm³", "Neighbours: Cs has 12 Cl at 4.00 Å [CsCl₁₂ cuboctahedron]. Pb has 6 Cl at 2.83 Å [PbCl₆ octahedron]. Cl has 2 Pb at 2.83 Å (180° apart) and 4 Cs at 4.00 Å.", "Formation energy: −1.745 eV per atom, from bcc Cs (space group Im-3m), fcc Pb (space group Fm-3m) and Cl₂ molecules.", "Magnetism: no moments survive from a start with parallel spins.", "Band gap (optB88-vdW): 2.11 eV, direct, at R. Spin–orbit coupling, which is left out, may narrow this gap. In our tests on 186 insulators with lead, pooled over methods from PBE and r²SCAN to hybrids and G₀W₀, it took 0.3 eV off the gap in the median, and up to 1.4."]}, "run_times": {"this_calculation": ["VASP, optB88-vdW single point (5 atoms, 32 k-points, spin-polarised, light settings): 24 s on 16 vCPUs (Intel Xeon).", "The learned potential PET-OMat, finite-difference Hessian to precondition DFT's relaxation, 2 runs (5 atoms): 8 to 10 s each on 4 vCPUs (AMD EPYC).", "VASP, optB88-vdW relaxation, 2 runs (5 atoms): 57 s (108 k-points, 3 steps) and 78 s (32 k-points, 4 steps) on 16 vCPUs (AMD EPYC).", "VASP, optB88-vdW single point with band energies (5 atoms, 54 k-points, bands at 31 k-points): 39 s on 16 vCPUs (AMD EPYC).", "Together these used 54 vCPU-minutes."]}}